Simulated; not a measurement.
{"formula": "In6MoO12", "space_group": "R-3", "property": "point defect", "of": {"defect": "F on O's site", "site": ["O", "18f", 0.0172, 0.1768, 0.8814]}, "method": {"name": "r²SCAN supercell at one k-point, searched from several starting structures in PBEsol, corrected for its size, and set against HSE06's band edges", "program": "VASP 6.6.1, with our DFT code for the band edges and the permittivity, and pydefect 0.10.1 for the correction"}, "notes": ["Charges from +1 to −1 were calculated, in a supercell of 76 atoms whose images lie 9.5 Å apart. There, at one mean-value k-point, away from Γ, VASP relaxed eleven defect structures with PBEsol, and then, with r²SCAN, the best at each charge that the defect held. A relaxation stops, often at its first step in the second functional, once it is predicted to gain under 4 meV more in the first or 8 meV in the second, and that gain is counted. One that runs out of steps may have up to 50 meV left. The size correction (after Kumagai and Oba) uses a static permittivity of 21 to 99 by axis. Of two sites it is on the one that is lowest at a charge of +1, by 0.32 eV in PBEsol. Its other charges were started only there, and on another site its levels may differ.", "Only the nearest neighbours are listed, so longer bonds may be left out. In such a compound of Mo, HSE06's gap may be too wide as well as too narrow, and the levels' depths err with it. The edges' error also passes into the formation energies of charged states, and of those with a shallow or localised carrier.", "The remaining notes are on the crystal's structure and ground state.", "The gap in r²SCAN is typically 20 to 30% too narrow, by our tests."], "caution": "Some of these results are doubtful; see the notes after them.", "values": {"host_band_gap_eV": 3.67, "stable_charges": [1], "further_charges_may_be_stable": true, "transition_levels": [], "formation_energy_with_fermi_level_at_valence_band_top_eV": {"+1": -3.18}, "formation_energy_with_fermi_level_in_mid_gap_eV": -1.35, "growth_for_these_energies": {"favours_the_defect": "most", "chemical_potentials_from_elements_at_0_K_eV": {"F": -3.37, "O": -2.17}, "in_equilibrium_with": ["the phases into which the crystal would decompose, in its place", "solid In₂O₃ from the Materials Project", "solid In₂Mo₃O₁₂ from the Materials Project", "solid MoO₂ from the Materials Project", "solid InOF from the Materials Project"]}}, "structure": {"cell": {"a": 9.508, "c": 8.951}, "sites": [["In", "18f", 0.0336, 0.2497, 0.6445], ["Mo", "3a", 0, 0, 0], ["O", "18f", 0.0172, 0.1768, 0.8814], ["O", "18f", 0.0195, 0.2187, 0.3946]], "relaxed_in": "r²SCAN", "starting_structure": "a calculated one from the Alexandria database"}, "ground_state": {"method": "r²SCAN", "program": "our DFT code", "energy_above_hull_meV_per_atom": 32, "magnetic_order": "none"}, "notes_on_the_results": {"notes": ["Aligned by the mean electrostatic potential, HSE06's valence-band top lies 0.74 eV below r²SCAN's, and its conduction-band bottom 0.20 eV above r²SCAN's, whose gap is 2.73 eV with the supercell's settings. Unless it is said below, a deep level stays put while those edges move, so its depth changes by that edge's shift.", "It isn't known whether the defect can turn negative.", "At a charge of +1, it has 1 Mo at 2.22 Å, 2 In at 2.23 to 2.35 Å and 3 O at 2.61 to 2.65 Å, where O had 1 Mo at 1.92 Å, 2 In at 2.21 to 2.29 Å and 3 O at 2.66 to 2.74 Å. At a charge of 0 the defect has the localised electron. 70% of its orbital is on one Mo. The Mo's 6 bonds to O, of 1.90 to 1.95 Å, change by between −0.03 and +0.12 Å.", "These energies put the crystal 32 meV per atom above its competing phases of other formulas, so it is taken as level with them, which narrows the chemical potentials' range or fixes them.", "The following capture's numbers are only for information, and aren't settled, since the energy of one of its two charges isn't. At a charge of 0 the defect can capture a hole from the valence-band top, which frees 3.03 eV. The atoms then move, by 2.4 amu^½ Å in mass-weighted distance, and give 0.79 eV to phonons, so the emission peaks at 2.24 eV. Of that relaxation, 0.26 eV is the correction for the cell's size, mostly for the ions' polarisation beyond it. The motion and its forces are only those within the cell. By the forces that set off that motion, the phonons' mean energy is 64 meV, and so the Huang–Rhys factor is 12. That makes the band 0.53 eV wide at half its height in the cold, and 0.58 eV at 300 K. The two states' parabolas cross 1.6 eV up, which is the classical barrier to capture without light. Any error in HSE06's gap passes into these energies.", "At a charge of −1 the extra electrons spread widely from each of the search's usual starting structures that settled in PBEsol, whose conduction band lies too low. So four distorted starting structures were relaxed again at a k-point where that band lies 0.06 eV higher. None gave a settled structure with those electrons localised in the gap. A DX centre isn't ruled out.", "An electron traps itself beside it by 0.64 eV, and in the perfect crystal by 0.64 eV, so the defect hardly binds it, and the energy and levels at a charge of 0 aren't counted.", "These numbers aren't settled, and are only for information. With the Fermi level at the valence-band top, the formation energy came out at −0.15 eV at a charge of 0. A localised carrier's energy is from an orbital of the distorted cell without it, and moves with its band edge from r²SCAN to HSE06. Counted from the valence-band top, the runs put the level (+1/0) at 3.03 eV.", "F₂ and O₂ are taken as no richer than at 1000 K and 1 bar, and all else is at 0 K. With the Fermi level less than 3.18 eV above the valence-band top its energy is below zero, so it would form until it had pushed the Fermi level back. The supercell's shape and volume were held, and the strain around this F reaches its images, so the formation energies may be too high or too low."], "on_the_method": {"known_error": "Twenty donors' levels were 0.15 eV from measured ones on average, but the seven deeper than 0.1 eV were 0.4 off and the worst 1.4; formation energies were 0.5 eV off for Schottky and Frenkel pairs, nearly all in halides, and a like calculation of neutral oxygen vacancies was 0.8 eV off."}}, "run_times": {"this_property": ["Our DFT code, r²SCAN single point (19 atoms, 54 k-points): 9 s on 4 vCPUs (Intel Xeon 6975P-C).", "Our DFT code, HSE06 single point with band energies (19 atoms, 54 k-points, bands at 3 k-points): 57 s on 16 vCPUs (AMD EPYC).", "Our DFT code, r²SCAN single point with band energies (19 atoms, 100 k-points, bands at 4 k-points): 5 s on 16 vCPUs (Intel Xeon).", "Our DFT code, r²SCAN DFPT Γ-point phonons, permittivity and Born charges with their ground state (19 atoms, 81 k-points, further k-points of its own for the field's response): 62 s on 16 vCPUs (AMD EPYC).", "Our DFT code, r²SCAN DFPT Γ-point phonons with their ground state (19 atoms, 275 k-points): 84 s on 16 vCPUs (AMD EPYC).", "pydefect, finite-size charge corrections, 17 runs: 2 to 4 s each on 4 vCPUs, summing to 44 s.", "Its runs, timed or not, include those on the perfect crystal, and any on an element, but not those behind its hull of competing phases."]}}